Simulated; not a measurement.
{"formula": "LaOs4Sb12", "space_group": "Im-3", "property": "relaxed structure and ground state", "method": {"name": "r²SCAN0", "program": "dft", "in_general": "The crystal is relaxed with density functional theory in a plane-wave PAW code, using r²SCAN0, a hybrid of r²SCAN with a quarter of exact exchange, with spin. DFT starts from a learned potential's guess (PET-MAD or PET-OMat) where that lies near the starting structure, and from the starting structure too where the guess goes far. A few collinear magnetic orders are tried wherever a moment survives, and the relaxation keeps the starting symmetry unless such an order lowers it. All this is at 0 K, for perfectly ordered crystals, without zero-point energy, spin–orbit coupling, a Hubbard U or long-range dispersion forces. Here r²SCAN relaxes each crystal first and searches its magnetic orders. r²SCAN0 then relaxes it again on a coarser k-mesh, and its energy is corrected to the usual mesh by the change that r²SCAN shows between the two. In HSE06, where we tested it, that leaves an error of about 2 meV per atom in an insulator, and up to 20 in a metal. Where both functionals give a crystal no moments and a gap of over 0.15 eV, and r²SCAN shows that the coarser mesh displaces its structure, that is corrected in the same way."}, "notes": ["r²SCAN0 began from r²SCAN's result, and ran on a coarser k-mesh. Its energy is corrected to the usual mesh by the change that r²SCAN shows between the two, which in a metal leaves it uncertain by 5 to 20 meV per atom."], "structure": {"cell": {"a": 9.284}, "sites": [["La", "2a", 0, 0, 0], ["Os", "8c", 0.25, 0.25, 0.25], ["Sb", "24g", 0, 0.1569, 0.3412]], "relaxed_in": "r²SCAN0", "starting_structure": "a calculated one from the Materials Project", "before_relaxation": {"space_group": "Im-3", "cell": {"a": 9.366}, "sites": [["La", "2a", 0, 0, 0], ["Os", "8c", 0.25, 0.25, 0.25], ["Sb", "24g", 0, 0.1574, 0.3404]]}}, "values": {"volume_Å3_per_atom": 23.54, "density_g_per_cm3": 9.8, "formation_energy_eV_per_atom": -0.385, "band_gap_eV": 0.0, "magnetic_order": "none"}, "notes_on_the_results": {"notes": ["Relaxed LaOs₄Sb₁₂: space group Im-3, 17 atoms in the primitive cell, 23.54 Å³ per atom, 9.80 g/cm³", "Neighbours: La has 12 Sb at 3.49 Å [distorted icosahedron]. Os has 6 Sb at 2.62 Å [octahedron, angles 84 to 96°]. Sb has 2 Os at 2.62 Å (125° apart), 2 Sb at 2.91 and 2.95 Å and 1 La at 3.49 Å.", "Formation energy: −0.385 eV per atom, from double hcp La (space group P6_3/mmc), hcp Os (space group P6_3/mmc) and rhombohedral Sb (space group R-3m).", "Magnetism: no moments. No lower state with moments came from a search in r²SCAN, or from a start with high spins in r²SCAN0.", "r²SCAN had relaxed the crystal to 24.17 Å³ per atom.", "Band gap (r²SCAN0): none, so it is a metal."]}, "run_times": {"this_calculation": ["r²SCAN single point, 7 runs (17 atoms): from 5 s (3×3×3 k-mesh) to 18 s (6×6×6 k-mesh) on 4 vCPUs (AMD EPYC), summing to 78 s.", "r²SCAN single point (17 atoms, 5×5×5 k-mesh, spin-polarised, light settings): 18 s on 16 vCPUs (Intel Xeon).", "r²SCAN relaxation (17 atoms, 5×5×5 k-mesh, 5 steps): 26 s on 16 vCPUs (Intel Xeon).", "r²SCAN0 single point (17 atoms, 3×3×3 k-mesh): 1.9 min on 16 vCPUs (AMD EPYC).", "r²SCAN0 single point, 2 runs (17 atoms, 3×3×3 k-mesh, spin-polarised): 1.8 to 5.2 min each on 32 vCPUs.", "r²SCAN0 relaxation, 2 runs (17 atoms, 3×3×3 k-mesh, spin-polarised, 5 steps): 7.0 to 8.2 min each on 32 vCPUs (AMD EPYC).", "r²SCAN0 relaxation (17 atoms, 3×3×3 k-mesh, 5 steps): 13 min on 16 vCPUs (Intel Xeon).", "Together these used 16 vCPU-hours."]}}